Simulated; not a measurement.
{"formula": "Sr4Ce3PaN8", "space_group": "R-3m", "property": "electric field gradients and quadrupole couplings", "method": {"name": "r²SCAN", "program": "dft", "known_error": "In our tests on 74 crystals, none a known magnet or with a U, 83 quadrupole couplings lay typically 10% from the measured ones, but small ones can be far off, and in four salts with nearly degenerate d orbitals Fe's Mössbauer splittings were mostly 1.6 to 3 times too large."}, "notes": ["The gradients are for atoms at rest. Vzz is the tensor's principal value of largest size. A coupling is the size of eQVzz/h, for the isotope's tabulated quadrupole moment Q (Stone, IAEA, INDC(NDS)-0833, 2021). A site's number counts its element's sites in the structure's order.", "Spin–orbit coupling is left out, which can move the gradients at and beside Ce and Pa. In our tests it moved some heavy elements' by next to nothing, and Bi's in Bi₂Se₃ by over half.", "The gradients are those of the magnetic state, whose order, uneven filling of the orbitals or slight distortion can give a site a gradient or an asymmetry that the structure's symmetry forbids. Where it makes a site's atoms differ, the largest is given. An NQR line leaves out the hyperfine field of that order, which would split it.", "The remaining notes are on the crystal's structure and ground state.", "Few compounds of Pa have been made, so a missing competing phase is likelier than usual.", "r²SCAN leaves the 4f electron of trivalent Ce at the Fermi level, which can make an insulator a metal. A partly filled 4f shell has several states in r²SCAN, and a calculation can end in one that is up to 0.1 eV per atom above the lowest.", "r²SCAN can give a metal moments that are too large, or that the real one lacks, and can choose the wrong order."], "caution": "Some of these results are doubtful; see the notes after them.", "structure": {"cell": {"a": 7.281, "c": 17.975}, "sites": [["Sr", "3a", 0, 0, 0], ["Sr", "9e", 0.5, 0, 0], ["Ce", "9d", 0.5, 0, 0.5], ["Pa", "3b", 0, 0, 0.5], ["N", "6c", 0, 0, 0.2355], ["N", "18h", 0.1592, 0.8408, 0.5687]], "relaxed_in": "r²SCAN", "starting_structure": "a calculated one from the Alexandria database"}, "values": {"sites": {"Sr1": {"Vzz_1e21_V_per_m2": -4.61, "asymmetry": 0.0, "isotope": "87Sr", "quadrupole_coupling_size_MHz": 34.0, "highest_NQR_line_MHz": 5.67}, "Sr2": {"Vzz_1e21_V_per_m2": -7.02, "asymmetry": 0.25, "isotope": "87Sr", "quadrupole_coupling_size_MHz": 51.8, "highest_NQR_line_MHz": 8.59}, "Ce": {"Vzz_1e21_V_per_m2": null}, "Pa": {"Vzz_1e21_V_per_m2": null}, "N1": {"Vzz_1e21_V_per_m2": 1.05, "asymmetry": 0.0, "Vzz_axis": "along c", "isotope": "14N", "quadrupole_coupling_size_MHz": 0.52, "highest_NQR_line_MHz": 0.39}, "N2": {"Vzz_1e21_V_per_m2": 0.9, "asymmetry": 0.1, "Vzz_axis": "at 54° to its shortest bond (to Pa)", "isotope": "14N", "quadrupole_coupling_size_MHz": 0.444, "highest_NQR_line_MHz": 0.343}}}, "ground_state": {"method": "r²SCAN", "program": "dft", "energy_above_hull_meV_per_atom": 2, "magnetic_order": "ferromagnetic", "kind_of_order_is_decided_in_this_method": false}, "notes_on_the_results": {"notes": ["In 10²¹ V/m², Vzz comes out as +17.9 (asymmetry 0.02) at Ce and +35.6 (asymmetry 0.00) at Pa. That isn't given as a value, since the f shell may be partly filled, and this calculation can't be relied on for which of its orbitals are filled.", "By Löwdin's projections, N1's p orbital along the axis of Vzz holds 1.35 electrons, and the two across it 1.38 each on average; N2's p orbital along the axis of Vzz holds 1.35 electrons, and the two across it 1.37 each on average. These counts move charge from anions to cations, so they compare only between sites with like neighbours, and to about 0.03 electron. In our tests an imbalance of under 0.2 electron followed the gradient poorly.", "At Sr1 and Sr2, a coarser mesh of k-points may change the gradient by up to a quarter, or by 0.04 × 10²¹ V/m² where it is small.", "The remaining notes are on the crystal's structure and ground state.", "The magnetic order is undecided, since the lowest states are too close to rank with confidence.", "The ground state's Fermi level lies about 0.1 eV above a gap of about 1.3 eV, with 1 electron between them for every 16 atoms. DFT can miss strong correlation in the 5f bands of protactinium, so the real states at the Fermi level may be quite different."]}, "run_times": {"this_property": ["r²SCAN single point with electric field gradients, 2 runs (16 atoms, spin-polarised): 75 s (7×7×7 k-mesh) and 2.2 min (9×9×9 k-mesh) on 16 vCPUs (Intel Xeon).", "r²SCAN single point (16 atoms, 1,024 k-points, spin-polarised): 2.1 min on 16 vCPUs (Intel Xeon).", "Together these used 90 vCPU-minutes."]}}